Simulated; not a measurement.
{"material": "amorphous SiO₂/largely crystalline HfO₂ with an oxide layer of 75% Y and 25% Mo", "family": "dipole layers between amorphous silica and largely crystalline hafnia", "design": {"dopant": "Y", "codopant": "Mo", "share": 25}, "added_cations_1e14_per_cm2": {"Mo": 1.81, "Y": 5.44}, "method": "Learned potentials made this structure. NEP89 quenched the two films, and PET-MAD relaxed them, and then, with every mass set to 25 u, melted the middle of the stack at 5000 K, held it at 3200 K for 4.5 ps, cooled it to 1400 K in 9 ps and then to 100 K, and relaxed it. r²SCAN at 500 eV (PAW, Γ point, dipole correction) then relaxed it for up to 12 steps, towards 0.12 eV/Å. Atoms tagged 0 stayed where the potentials put them, and those tagged 2 moved as one body. The undoped stacks' and crystalline oxides' values were calculated beforehand in the DFT code, with the same PAW files. A threshold shift is the vacuum step of a blank, which is the same stack with a layer of HfO₂, less this stack's.", "check_against_measurements": "This method missed its check: for six elements, differences between mean shifts were 0.32 V off, where 0.25 was allowed and predicting no change gives 0.44. That supports a large change's direction, and not its size. The other quantities are unchecked. No measured shift was compared for Mo. Measured with Y alone, in other stacks: −0.14 V for 0.1 nm of its oxide, and −0.22 V for 0.7 nm (Zheng et al., IEEE Transactions on Electron Devices, 2022).", "limits": "There is no silicon channel, gate metal or fixed charge, and the layer was put at the interface by hand. The potentials have no explicit long-range electrostatics. PET-MAD's energies favour large dipoles more than r²SCAN's do, so it probably exaggerates differences between layers. The slab's free faces can set its gap. The melt's height is fixed by an assumed volume for each oxide, which the added thickness mostly repeats.", "note": "This is one small glass. Its step scatters from glass to glass by 0.6 to 1.2 V, depending on the layer, so only the mean of many is a prediction. A state's shares are as the DFT code divides it among the atoms, and another division would give other shares.", "zero_of_the_shifts": "The blank only adds HfO₂ to HfO₂, which should shift nothing, yet its vacuum step lies 0.26 ± 0.05 V from that of the stack with no layer, for an unknown cause. So the zero of these shifts is unsure by about that much, and those from the blank were mostly more negative than the measured ones.", "threshold_shift_of_all_cells_V": {"mean": -0.419, "standard_error": 0.08, "cells": 128, "mean_from_the_stack_with_no_layer": -0.154}, "r2SCAN": {"vacuum_step_hafnia_less_silica_eV": -1.91, "slab_gap_eV": 3.129, "highest_filled_state_shares": {"O": 0.94, "Si": 0.04, "Hf": 0.0, "Mo": 0.0, "Y": 0.02}, "lowest_empty_state_shares": {"O": 0.39, "Si": 0.0, "Hf": 0.04, "Mo": 0.55, "Y": 0.02}, "threshold_shift_V": 0.23, "largest_force_left_eV_per_angstrom": 0.119, "dopants": {"Mo": {"effective_coordination_number": 3.97, "oxygen_bond_angstrom": 1.766, "share_of_its_oxygens_on_Si": 0.0, "share_of_its_oxygens_on_Hf": 0.38}, "Y": {"effective_coordination_number": 4.82, "oxygen_bond_angstrom": 2.235, "share_of_its_oxygens_on_Si": 0.58, "share_of_its_oxygens_on_Hf": 0.25}}, "Si_O_Si_bridges": 41, "oxygens_on_one_Si": 14, "O_O_bonds": 0}, "structure_from_the_learned_potentials": {"cell_angstrom": [10.5, 10.5, 30.0], "elements": "O O Si O O Si O Si Si O O O Si O O O O O O O O O O Si O O O O O Si Si O Si Si O O O O Si O O O O Si Si O Si Si Si O O Si Si O Si O O O Si O O O Si O Si O O Si O O O Si O O Hf O O O Hf O Hf O O O O O O Hf O O Hf O O O O O Hf O Hf O Hf O Hf O Hf Hf O Hf Hf Hf O Hf O O Hf O O Hf O Hf O Hf O O O O O O O O Hf Hf O Hf O O O O Hf O Hf O O O O O O O O O O O O O O O O O Mo Y O Y Y Y Mo Y Y", "tags": "10111001000001111011110001100110010111100010001010000010110100100001101012122121121112211211112112221122221222212121212211221221111211122221121211111111111111111111111", "positions_angstrom": [[6.99, 8.134, 11.599], [4.267, 9.809, 8.894], [9.888, 9.511, 12.191], [7.912, 2.564, 11.944], [3.369, 2.735, 11.927], [1.011, 0.326, 6.846], [6.202, 9.382, 6.973], [2.234, 2.638, 10.634], [4.406, 6.244, 7.315], [1.91, 1.123, 5.745], [3.037, 5.492, 7.706], [6.726, 3.792, 5.286], [10.164, 8.204, 6.734], [1.134, 6.781, 10.176], [0.004, 0.386, 12.542], [1.473, 2.942, 13.912], [6.255, 1.329, 10.495], [7.624, 4.59, 7.704], [2.815, 6.977, 12.197], [8.789, 8.96, 13.33], [0.761, 2.743, 11.18], [2.326, 9.099, 10.524], [8.337, 10.475, 7.964], [10.288, 6.881, 9.275], [7.386, 8.302, 9.012], [2.292, 3.837, 9.512], [9.102, 9.444, 10.775], [5.408, 3.419, 7.567], [9.9, 5.67, 8.269], [2.338, 3.158, 17.413], [3.712, 1.206, 15.789], [10.489, 1.35, 7.552], [3.357, 1.663, 6.272], [1.757, 7.791, 11.281], [8.288, 2.269, 6.632], [0.546, 8.294, 12.333], [6.586, 7.752, 14.179], [3.76, 7.011, 14.744], [8.086, 8.196, 10.437], [9.252, 4.658, 5.782], [2.946, 2.609, 7.553], [0.332, 9.541, 6.121], [3.417, 10.157, 15.374], [2.288, 4.052, 7.881], [7.985, 3.82, 6.313], [8.599, 2.178, 9.268], [7.429, 2.433, 10.382], [4.647, 9.438, 7.352], [2.786, 10.225, 9.426], [0.233, 6.815, 6.099], [1.908, 10.267, 8.071], [6.268, 4.406, 8.557], [8.918, 1.454, 7.87], [4.84, 5.424, 5.949], [2.911, 6.201, 13.64], [10.433, 8.205, 8.348], [6.304, 10.172, 13.236], [6.638, 3.848, 10.004], [7.622, 9.087, 7.627], [9.073, 6.914, 10.36], [4.16, 0.255, 6.499], [5.475, 5.844, 8.524], [2.972, 3.147, 13.493], [4.175, 7.852, 7.105], [10.364, 5.351, 6.737], [8.543, 8.26, 6.574], [1.026, 4.237, 6.88], [7.108, 8.766, 13.103], [4.69, 1.098, 17.067], [4.233, 2.712, 5.355], [2.72, 1.176, 10.094], [5.255, 3.833, 5.971], [5.487, 6.081, 19.106], [6.686, 0.821, 24.654], [6.992, 2.635, 20.547], [6.69, 4.321, 24.664], [1.435, 0.819, 24.655], [8.403, 2.51, 19.083], [2.731, 9.562, 24.286], [5.571, 9.545, 19.048], [6.81, 6.056, 20.655], [9.457, 2.569, 22.895], [5.616, 0.807, 20.941], [8.789, 1.589, 14.656], [3.809, 7.921, 17.241], [9.128, 7.821, 24.707], [6.735, 6.068, 22.702], [4.298, 4.374, 19.267], [5.593, 4.333, 21.069], [6.731, 9.571, 22.697], [1.603, 6.07, 20.531], [0.362, 0.736, 21.07], [2.948, 0.875, 20.756], [5.582, 7.857, 21.042], [6.736, 2.578, 22.7], [0.474, 9.594, 18.949], [9.775, 4.109, 19.073], [1.483, 6.065, 22.702], [2.733, 2.565, 24.288], [6.687, 7.822, 24.656], [6.94, 9.577, 20.557], [8.09, 7.61, 20.475], [7.983, 9.568, 24.281], [4.203, 9.564, 22.895], [0.069, 0.819, 23.181], [7.984, 2.567, 24.285], [8.446, 4.756, 17.516], [7.984, 6.068, 24.288], [2.732, 6.063, 24.29], [0.068, 7.818, 23.182], [3.877, 7.815, 24.712], [4.443, 0.84, 19.171], [3.881, 4.314, 24.714], [3.045, 9.744, 18.894], [5.318, 7.816, 23.185], [2.829, 7.859, 20.696], [4.206, 6.066, 22.902], [9.502, 0.832, 19.452], [1.435, 7.815, 24.658], [0.072, 4.318, 23.185], [2.934, 2.534, 18.849], [1.783, 9.645, 20.586], [9.128, 0.816, 24.706], [9.455, 9.569, 22.889], [0.025, 6.103, 19.168], [3.876, 0.81, 24.708], [1.486, 2.575, 22.701], [1.031, 7.636, 16.578], [0.347, 4.28, 20.97], [0.395, 2.393, 19.185], [4.251, 7.859, 19.234], [5.322, 4.318, 23.189], [6.308, 6.49, 16.478], [1.756, 2.541, 20.643], [8.124, 4.567, 20.366], [4.208, 2.568, 22.901], [1.482, 9.566, 22.698], [9.131, 4.316, 24.708], [5.317, 0.816, 23.183], [8.082, 0.847, 20.919], [9.656, 7.987, 19.273], [1.439, 4.318, 24.663], [8.796, 7.533, 17.387], [9.456, 6.068, 22.898], [7.533, 9.858, 15.961], [2.294, 1.843, 16.416], [3.638, 4.158, 17.169], [9.536, 0.931, 17.315], [5.516, 2.683, 19.159], [2.876, 4.315, 20.714], [1.442, 6.096, 14.325], [0.334, 7.899, 21.009], [8.843, 6.08, 14.977], [10.499, 9.752, 15.399], [2.916, 6.09, 18.926], [1.07, 4.154, 17.466], [3.529, 4.686, 13.588], [4.055, 2.128, 14.393], [8.015, 6.176, 16.546], [10.44, 7.585, 14.672], [8.402, 9.638, 19.116], [10.102, 2.413, 12.875], [1.876, 9.517, 16.973], [2.561, 6.126, 16.623], [9.013, 0.256, 15.781], [5.806, 1.568, 12.509], [5.162, 8.5, 15.554]]}, "structure_after_r2SCAN": {"cell_angstrom": [10.5, 10.5, 30.0], "elements": "O O Si O O Si O Si Si O O O Si O O O O O O O O O O Si O O O O O Si Si O Si Si O O O O Si O O O O Si Si O Si Si Si O O Si Si O Si O O O Si O O O Si O Si O O Si O O O Si O O Hf O O O Hf O Hf O O O O O O Hf O O Hf O O O O O Hf O Hf O Hf O Hf O Hf Hf O Hf Hf Hf O Hf O O Hf O O Hf O Hf O Hf O O O O O O O O Hf Hf O Hf O O O O Hf O Hf O O O O O O O O O O O O O O O O O Mo Y O Y Y Y Mo Y Y", "tags": "10111001000001111011110001100110010111100010001010000010110100100001101012122121121112211211112112221122221222212121212211221221111211122221121211111111111111111111111", "positions_angstrom": [[6.968, 8.117, 11.599], [4.267, 9.809, 8.894], [9.81, 9.601, 12.183], [7.882, 2.598, 11.91], [3.307, 2.852, 11.904], [1.011, 0.326, 6.846], [6.202, 9.382, 6.973], [2.206, 2.657, 10.611], [4.406, 6.244, 7.315], [1.91, 1.123, 5.745], [3.037, 5.492, 7.706], [6.726, 3.792, 5.286], [10.164, 8.204, 6.734], [1.12, 6.816, 10.2], [-0.064, 0.454, 12.604], [1.377, 3.141, 13.834], [6.234, 1.347, 10.48], [7.624, 4.59, 7.704], [2.775, 7.147, 12.213], [8.696, 9.053, 13.312], [0.717, 2.69, 11.118], [2.272, 9.177, 10.518], [8.337, 10.475, 7.964], [10.288, 6.881, 9.275], [7.386, 8.302, 9.012], [2.259, 3.862, 9.503], [9.038, 9.505, 10.766], [5.408, 3.419, 7.567], [9.9, 5.67, 8.269], [2.181, 3.491, 17.38], [3.554, 1.503, 15.78], [10.489, 1.35, 7.552], [3.357, 1.663, 6.272], [1.692, 7.885, 11.279], [8.288, 2.269, 6.632], [0.466, 8.388, 12.312], [6.471, 7.895, 14.201], [3.69, 7.212, 14.75], [8.07, 8.212, 10.44], [9.252, 4.658, 5.782], [2.946, 2.609, 7.553], [0.332, 9.541, 6.121], [3.256, 10.457, 15.368], [2.288, 4.052, 7.881], [7.985, 3.82, 6.313], [8.599, 2.178, 9.268], [7.414, 2.439, 10.353], [4.647, 9.438, 7.352], [2.794, 10.262, 9.417], [0.233, 6.815, 6.099], [1.908, 10.267, 8.071], [6.268, 4.406, 8.557], [8.918, 1.454, 7.87], [4.84, 5.424, 5.949], [2.841, 6.387, 13.654], [10.433, 8.205, 8.348], [6.219, 10.241, 13.133], [6.626, 3.852, 10.002], [7.622, 9.087, 7.627], [9.074, 6.942, 10.364], [4.16, 0.255, 6.499], [5.475, 5.844, 8.524], [2.886, 3.338, 13.44], [4.175, 7.852, 7.105], [10.364, 5.351, 6.737], [8.543, 8.26, 6.574], [1.026, 4.237, 6.88], [7.023, 8.827, 13.068], [4.521, 1.43, 17.063], [4.233, 2.712, 5.355], [2.761, 1.216, 10.084], [5.255, 3.833, 5.971], [5.302, 6.443, 19.087], [6.502, 1.2, 24.619], [6.806, 3.014, 20.511], [6.505, 4.699, 24.629], [1.251, 1.198, 24.62], [8.217, 2.892, 19.052], [2.546, 9.94, 24.251], [5.388, 9.909, 19.025], [6.631, 6.424, 20.623], [9.272, 2.948, 22.86], [5.422, 1.178, 20.915], [8.585, 1.75, 14.549], [3.654, 8.284, 17.216], [8.944, 8.2, 24.672], [6.55, 6.446, 22.668], [4.117, 4.742, 19.254], [5.404, 4.708, 21.038], [6.547, 9.95, 22.662], [1.418, 6.44, 20.498], [0.165, 1.107, 21.029], [2.755, 1.24, 20.74], [5.392, 8.228, 21.011], [6.551, 2.956, 22.666], [0.284, 9.95, 18.896], [9.602, 4.474, 19.034], [1.299, 6.444, 22.668], [2.549, 2.944, 24.253], [6.503, 8.201, 24.621], [6.752, 9.943, 20.524], [7.9, 7.969, 20.426], [7.798, 9.946, 24.246], [4.019, 9.942, 22.86], [-0.115, 1.198, 23.146], [7.799, 2.946, 24.25], [8.265, 5.126, 17.522], [7.799, 6.447, 24.253], [2.548, 6.442, 24.255], [-0.116, 8.197, 23.147], [3.692, 8.194, 24.678], [4.253, 1.199, 19.152], [3.697, 4.692, 24.68], [2.856, 10.106, 18.87], [5.133, 8.194, 23.15], [2.636, 8.234, 20.666], [4.021, 6.444, 22.867], [9.298, 1.204, 19.402], [1.251, 8.194, 24.623], [-0.112, 4.697, 23.15], [2.745, 2.878, 18.829], [1.585, 10.018, 20.548], [8.944, 1.194, 24.671], [9.27, 9.948, 22.854], [-0.149, 6.469, 19.14], [3.692, 1.189, 24.673], [1.301, 2.954, 22.666], [0.906, 7.924, 16.566], [0.162, 4.645, 20.931], [0.204, 2.748, 19.135], [4.073, 8.224, 19.213], [5.138, 4.696, 23.154], [6.126, 6.847, 16.542], [1.558, 2.902, 20.605], [7.938, 4.938, 20.342], [4.024, 2.946, 22.866], [1.297, 9.945, 22.664], [8.947, 4.695, 24.674], [5.133, 1.194, 23.148], [7.885, 1.225, 20.874], [9.472, 8.35, 19.233], [1.254, 4.696, 24.628], [8.655, 7.886, 17.329], [9.272, 6.447, 22.864], [7.254, 10.109, 15.917], [2.139, 2.166, 16.394], [3.487, 4.481, 17.149], [9.237, 1.264, 17.264], [5.33, 3.047, 19.135], [2.686, 4.67, 20.691], [1.376, 6.318, 14.358], [0.139, 8.277, 20.973], [8.684, 6.349, 14.98], [10.236, 9.97, 15.455], [2.748, 6.451, 18.917], [0.922, 4.497, 17.445], [3.432, 4.872, 13.538], [3.946, 2.375, 14.39], [7.832, 6.525, 16.53], [10.325, 7.777, 14.685], [8.216, 9.996, 19.103], [10.035, 2.502, 12.819], [1.708, 9.825, 16.942], [2.453, 6.448, 16.607], [8.756, 0.49, 15.763], [5.789, 1.659, 12.472], [5.042, 8.771, 15.518]]}, "run_times": ["melt and quench of 2 cells with the learned potential PET-MAD, 64 runs (167 atoms): 3,238 to 5,527 s each on 4 vCPUs (AMD EPYC, Intel Xeon).", "r²SCAN relaxation, 128 runs (167 atoms): 131 to 953 s each on 16 vCPUs (AMD EPYC, Intel Xeon).", "HSE06 single point, 4 runs (167 atoms): 482 to 805 s each on 16 vCPUs (AMD EPYC, Intel Xeon)."]}